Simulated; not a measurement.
{"formula": "MgZn2N2", "space_group": "P-3m1", "property": "Bader charges", "method": {"name": "r²SCAN, with Bader's analysis of the density", "program": "our DFT code", "known_error": "In our tests on over 100 crystals, our DFT code's and VASP's mean charges of an element differed by 0.01 e in the median, and by about 0.3 e at most, in perchlorates, where our DFT code's match a calculation with all the electrons."}, "notes": ["A Bader charge is not an oxidation state: in a salt it's usually smaller, and in an alloy it also counts how the atoms share the space.", "Our own script averages the atoms' charges, and gives any maximum of the density on a bond between two like atoms of a non-metal or metalloid to those atoms."], "structure": {"cell": {"a": 3.309, "c": 5.728}, "sites": [["Mg", "1a", 0, 0, 0], ["Zn", "2d", "1/3", "2/3", 0.3478], ["N", "2d", "1/3", "2/3", 0.7664]], "relaxed_in": "r²SCAN", "starting_structure": "a calculated one from the Alexandria database"}, "values": {"mean_charges_e": {"Mg": 1.73, "Zn": 0.94, "N": -1.8}, "mean_basin_volumes_Å3": {"Mg": 5.0, "Zn": 10.4, "N": 14.3}}, "ground_state": {"method": "r²SCAN", "program": "our DFT code", "energy_above_hull_meV_per_atom": 30, "magnetic_order": "none"}, "notes_on_the_results": {"notes": ["The remaining notes are on the crystal's structure and ground state.", "At its size, the gap in r²SCAN is typically 20 to 40% too narrow, by our tests, and can be under half the real one."]}, "run_times": {"this_property": ["Our DFT code, r²SCAN single point with Bader charges (5 atoms, 847 k-points): 6 s on 4 vCPUs (Intel Xeon)."]}}